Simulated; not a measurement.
{"stack_from_the_bottom_up": "Mo(110) | Pt2Si(112)", "subject": "The electrical resistance and the adhesion of a clean, sharp join of two conductors, as at the floor of a via in a chip's wiring.", "series": ["Sharp joins with Mo(110) (what changes is the other conductor, and with it the match of the lattices)", "Sharp joins with Pt2Si(112) (what changes is the other conductor, and with it the match of the lattices)"], "method": {"structure": "Plane-wave PAW r²SCAN in our DFT code, at 0 K, with a smooth cutoff centred on 570 eV and no spin–orbit coupling. The slab has 60 atoms and 44 Å², with vacuum beyond it and a dipole correction. Its crystals share one plane lattice, at which each bulk was relaxed along the normal. Each lead's outer planes keep that bulk's spacing, and the upper ones move as one block. The rest was relaxed with 18 k-points in the plane and 0.2 eV of Gaussian smearing, without spin.", "search": "The learned potentials PET-MAD-XS and PET-MAD proposed forms, in 360 relaxations and short anneals. Those varied each crystal's translation and twin, and the number of each lead's atoms at its face (by whole formula units), which come from or go to its bulk. 2 of 2 independent searches ended within 0.01 J/m² of PET-MAD's lowest. r²SCAN relaxed 4 forms, and the lowest that kept both leads' crystals whole is given. The faces, their terminations and orientation, and the repeat were chosen, and not searched. The interfaces were kept sharp, so mixing and reaction weren't tried.", "resistance": "Landauer transmission at zero bias between two semi-infinite perfect crystals, from plane-wave PAW DFT in our DFT code, in r²SCAN, PBEsol, LAK (the meta-GGA of Lebeda, Aschebrock and Kümmel) and PBEsol+SOC (with spin–orbit coupling), all on one structure. The junction's potential comes from a slab of 120 atoms, with about 15 Å or more of each crystal, k-points that span 38 Å or more, a Gaussian smearing of 0.1 eV and no search for lower electronic states. Each crystal's potential comes from a bulk run of its own. The plane waves fade out smoothly around 570 eV in r²SCAN, 330 eV in PBEsol, 570 eV in LAK and 330 eV in PBEsol+SOC. The conductance per area, G, is averaged over the electrons' energies at 300 K, with the atoms at rest, and is summed over 110 inequivalent k-points in r²SCAN, on a fixed mesh of 18×12. With G₁ and G₂ the perfect crystals' ballistic conductances, the specific resistance is 1/G − (1/G₁ + 1/G₂)/2, a formula that takes the arriving electrons' directions to be randomised. 1 fΩ m² is 10⁻¹⁵ Ω m².", "adhesion": "The work of adhesion parts two materials. A bare lead is left with a perfect, pure face, for which any atoms come from or go to its bulk. Each half keeps the stack's plane lattice, and was shaken and relaxed by r²SCAN, with no search for reconstructions. The energies are single points with 40 k-points and 0.15 eV of smearing, extrapolated to none, each with a search for lower electronic states, which tries other magnetic orders in r²SCAN only. PBEsol and RPBE use r²SCAN's structures, scaled evenly to their own mean volume of the two leads."}, "checks_and_errors": {"resistance": "This method missed its lab check. On sharp joins of 27 pairs of elemental metals, the main method differed from the resistances measured in cold, mostly sputtered multilayers by a factor of 1.8 on average, with 16 too high, and several off by over threefold. A magnet counted by a quarter of the sum of its two spins' resistances. Without the 4 pairs that mix most in those samples the mean factor was 1.6. Where two pairs' measurements differ by over 75%, it ordered them rightly 83% of the time. Through a layer of h-BN it was many orders of magnitude under the one measurement, whose transferred sheet may not have been in clean contact. We found no usable measurement for a conducting liner, a residue or a compound's join. As a second code, SIESTA with TBtrans repeated 88 of our smaller junctions in PBEsol, on the same structures and by the same formula. Of those, 53 had a liner or residue, and 81 were drawn at random. It gave no result on 2 more. It hadn't finished 2 more. Our DFT code's whole resistance differed from SIESTA's by a median 1.9%, and by at most 17%.", "adhesion": "Works of adhesion missed our lab check, on 12 similar pairs, nearly all with Cu. Clean cells at 0 K differed from the measurements, most of which were made hot, by 99% of their size on average (10 too high).", "our_tests_of_these_stacks": "In 12 stacks, longer leads with refined k-points moved the resistance by under 4%, but by 9% through graphene. In eight, denser k-points moved the work by under 1%. Relaxing 4 Å more of each lead moved the work by up to 3%, and the resistance by up to 4% in six joins and by 5, 9 and 21% through three crystalline films. In 12 joins drawn at random, a search of twice the effort from another seed found a form over 0.01 J/m² lower once, by 0.02 J/m². Another orientation can change both values far more. ", "limits": "A real join is often rough, mixed or contaminated. A small repeat has no widely spaced misfit dislocations, and fixes the crystals' orientation and strain."}, "layers_in_r²SCAN": {"lower Mo": {"crystal": "bcc", "surface_cells": 6, "principal_strains_in_the_plane_percent": [2.9, 1.1], "strain_along_the_normal_percent": -1.7}, "upper Pt2Si": {"crystal": "space group I4/mmm", "surface_cells": 2, "principal_strains_in_the_plane_percent": [-1.1, -2.7], "strain_along_the_normal_percent": 2.2, "least_angle_between_its_closest_rows_and_those_of_the_crystal_below_deg": 16}, "atoms_added_to_the_lower_and_the_upper_lead's_perfect_face": [0, 0]}, "resistance": {"by_method": {"r²SCAN": {"specific_resistance_fOhm_m2": 1.99, "conductance_per_fOhm_m2": 0.3245, "perfect_crystal's_ballistic_conductance_per_fOhm_m2": {"lower Mo": 1.12, "upper Pt2Si": 0.776}, "percent_of_channels_reflected": {"lower Mo": 71.1, "upper Pt2Si": 58.2}, "percent_that_must_reflect_for_want_of_a_channel_at_the_same_wavevector_of_this_cell": {"lower Mo": 32.0, "upper Pt2Si": 2.0}, "change_in_the_resistance_on_every_other_k_point_percent": -2.2}, "PBEsol": {"specific_resistance_fOhm_m2": 1.91, "conductance_per_fOhm_m2": 0.3362, "perfect_crystal's_ballistic_conductance_per_fOhm_m2": {"lower Mo": 1.18, "upper Pt2Si": 0.781}, "percent_of_channels_reflected": {"lower Mo": 71.5, "upper Pt2Si": 56.9}, "percent_that_must_reflect_for_want_of_a_channel_at_the_same_wavevector_of_this_cell": {"lower Mo": 35.0, "upper Pt2Si": 2.0}, "change_in_the_resistance_on_every_other_k_point_percent": -3.1}, "LAK": {"specific_resistance_fOhm_m2": 2.09, "conductance_per_fOhm_m2": 0.3121, "perfect_crystal's_ballistic_conductance_per_fOhm_m2": {"lower Mo": 1.07, "upper Pt2Si": 0.769}, "percent_of_channels_reflected": {"lower Mo": 70.9, "upper Pt2Si": 59.4}, "percent_that_must_reflect_for_want_of_a_channel_at_the_same_wavevector_of_this_cell": {"lower Mo": 30.0, "upper Pt2Si": 3.0}, "change_in_the_resistance_on_every_other_k_point_percent": -1.3}, "PBEsol+SOC": {"specific_resistance_fOhm_m2": 2.06, "conductance_per_fOhm_m2": 0.3153, "perfect_crystal's_ballistic_conductance_per_fOhm_m2": {"lower Mo": 1.16, "upper Pt2Si": 0.739}, "percent_of_channels_reflected": {"lower Mo": 72.8, "upper Pt2Si": 57.3}, "percent_that_must_reflect_for_want_of_a_channel_at_the_same_wavevector_of_this_cell": {"lower Mo": 37.0, "upper Pt2Si": 2.0}, "change_in_the_resistance_on_every_other_k_point_percent": -1.0}}, "range_across_methods_as_percent_of_their_mean": 8.8, "what_it_adds_to_a_via_of_10_by_10_nm_in_r²SCAN_ohm": 19.9, "specific_resistance_if_the_join_scattered_every_electron_at_random_from_r²SCAN's_leads_fOhm_m2": 1.09}, "adhesion": {"lower Mo | upper Pt2Si": {"work_of_adhesion_J_m2": {"r²SCAN": 3.64, "PBEsol": 3.91, "RPBE": 2.99}, "work_functions_of_the_parted_faces_in_r²SCAN_eV": {"lower half": 4.43, "upper half": 5.28}}}, "with_copper_for_comparison": {"Cu(111) | Mo(110)": {"specific_resistance_fOhm_m2": {"r²SCAN": 1.46, "PBEsol": 1.39, "LAK": 1.53}, "work_of_adhesion_J_m2": {"r²SCAN": 3.58, "PBEsol": 3.82, "RPBE": 2.85}}, "Cu(111) | Pt2Si(112)": {"specific_resistance_fOhm_m2": {"r²SCAN": 1.02, "PBEsol": 1.04, "LAK": 1.02, "PBEsol+SOC": 1.16}, "work_of_adhesion_J_m2": {"r²SCAN": 2.5, "PBEsol": 2.68, "RPBE": 1.77}}}, "bonds_and_charges_in_r²SCAN": {"lower Mo | upper Pt2Si": {"spacing_of_the_two_first_layers_A": 2.28, "their_ranges_of_heights_A": [0.13, 0.12], "pairs_of_the_two_materials": {"Mo-Si": {"shortest_A": 2.63, "within_3.07_A": {"per_nm2": 9.1, "mean_A": 2.63}}, "Mo-Pt": {"shortest_A": 2.67, "within_3.37_A": {"per_nm2": 27.4, "mean_A": 2.86}}}, "atoms_at_the_interface": {"lower Mo": {"Mo": {"atoms": 6, "mean_bader_charge_e": 0.25}}, "upper Pt2Si": {"Si": {"atoms": 2, "mean_bader_charge_e": 1.21}, "Pt": {"atoms": 4, "mean_bader_charge_e": -1.03}}}}, "the leads' deeper relaxed planes": {"lower Mo": {"Mo": {"atoms": 12, "mean_bader_charge_e": 0.02}}, "upper Pt2Si": {"Si": {"atoms": 4, "mean_bader_charge_e": 1.69}, "Pt": {"atoms": 8, "mean_bader_charge_e": -0.82}}}, "net_bader_charge_e_per_nm2": {"lower Mo": 3.7, "upper Pt2Si": -3.7}}, "structure": {"about": "The relaxed slab. Its first 12 atoms and its next 12 are perfect crystal, which the lower and the upper lead continue.", "cell_A": [[5.5174, 0.0, 0.0], [0.0, 7.94, 0.0], [0.0, 0.0, 33.0]], "atoms_A": [["Mo", 3.678, 5.293, 8.69], ["Mo", 2.759, 0.0, 8.69], ["Mo", 1.839, 2.647, 8.69], ["Mo", 0.92, 5.293, 8.69], ["Mo", 0.0, 0.0, 8.69], ["Mo", 4.598, 2.647, 8.69], ["Mo", 4.598, 6.617, 6.5], ["Mo", 3.678, 1.323, 6.5], ["Mo", 2.759, 3.97, 6.5], ["Mo", 1.839, 6.617, 6.5], ["Mo", 0.92, 1.323, 6.5], ["Mo", 0.0, 3.97, 6.5], ["Si", 3.221, 0.721, 23.725], ["Si", 3.221, 4.691, 23.725], ["Pt", 1.83, 6.676, 23.725], ["Pt", 1.83, 2.706, 23.725], ["Pt", 4.612, 6.676, 23.725], ["Pt", 4.612, 2.706, 23.725], ["Si", 0.462, 6.814, 25.806], ["Si", 0.462, 2.844, 25.806], ["Pt", 4.589, 4.829, 25.806], ["Pt", 4.589, 0.859, 25.806], ["Pt", 1.853, 4.829, 25.806], ["Pt", 1.853, 0.859, 25.806], ["Mo", 0.83, 1.335, 15.171], ["Mo", 0.086, 3.958, 15.167], ["Mo", 4.591, 6.643, 15.299], ["Mo", 3.585, 1.323, 15.207], ["Mo", 2.85, 3.97, 15.207], ["Mo", 1.845, 6.588, 15.297], ["Mo", 1.847, 2.653, 13.034], ["Mo", 0.927, 5.299, 13.087], ["Mo", 5.508, -0.006, 13.087], ["Mo", 4.59, 2.64, 13.035], ["Mo", 3.681, 5.284, 13.106], ["Mo", 2.755, 0.01, 13.107], ["Mo", 2.753, 3.976, 10.88], ["Mo", 1.842, 6.614, 10.888], ["Mo", 0.926, 1.315, 10.884], ["Mo", 5.511, 3.978, 10.884], ["Mo", 4.595, 6.62, 10.888], ["Mo", 3.683, 1.317, 10.88], ["Si", 0.462, 6.615, 17.535], ["Si", 0.463, 2.647, 17.426], ["Pt", 4.468, 4.694, 17.501], ["Pt", 4.68, 0.632, 17.549], ["Pt", 1.764, 4.659, 17.55], ["Pt", 1.977, 0.593, 17.497], ["Si", 3.188, 4.633, 19.588], ["Si", 3.251, 0.674, 19.586], ["Pt", 1.823, 2.634, 19.552], ["Pt", 1.83, 6.633, 19.643], ["Pt", 4.616, 2.67, 19.553], ["Pt", 4.61, 6.615, 19.642], ["Si", 0.462, 2.671, 21.659], ["Si", 0.462, 6.64, 21.697], ["Pt", 4.595, 0.699, 21.655], ["Pt", 4.582, 4.642, 21.653], ["Pt", 1.858, 0.7, 21.653], ["Pt", 1.846, 4.642, 21.655]]}, "run_times": ["r²SCAN relaxation of a bulk crystal, in our DFT code (1 atoms): 5 s on 8 vCPUs (AMD EPYC).", "r²SCAN relaxation of a bulk crystal, in our DFT code (3 atoms): 35 s on 16 vCPUs (Intel Xeon).", "r²SCAN relaxation of the bulk crystals on their common plane lattice, in our DFT code (3 atoms): 245 s on 16 vCPUs (Intel Xeon).", "search for the stack's forms with the learned potentials PET-MAD-XS and PET-MAD, 2 runs (60 atoms): 247 to 335 s each on 16 vCPUs (AMD EPYC, Intel Xeon).", "r²SCAN relaxation of the stack, in our DFT code, 4 runs (60 atoms): 213 to 536 s each on 16 vCPUs (AMD EPYC, Intel Xeon).", "r²SCAN single point, in our DFT code, 3 runs (30 to 60 atoms): 688 to 821 s each on 16 vCPUs (AMD EPYC, Intel Xeon).", "r²SCAN relaxation of one of the parted halves, in our DFT code, 2 runs (30 atoms): 54 to 56 s each on 16 vCPUs (AMD EPYC).", "PBEsol relaxation of a bulk crystal, in our DFT code (1 atoms): 7 s on 8 vCPUs (AMD EPYC).", "PBEsol relaxation of a bulk crystal, in our DFT code (3 atoms): 17 s on 16 vCPUs (AMD EPYC).", "PBEsol single point, in our DFT code, 3 runs (30 to 60 atoms): 173 to 779 s each on 16 vCPUs (AMD EPYC, Intel Xeon).", "RPBE relaxation of a bulk crystal, in our DFT code (1 atoms): 7 s on 8 vCPUs (AMD EPYC).", "RPBE relaxation of a bulk crystal, in our DFT code (3 atoms): 30 s on 16 vCPUs (Intel Xeon).", "RPBE single point, in our DFT code, 3 runs (30 to 60 atoms): 192 to 1,164 s each on 16 vCPUs (AMD EPYC, Intel Xeon).", "r²SCAN transmission in our DFT code (120 atoms): 59 s on one H100.", "PBEsol transmission in our DFT code (120 atoms): 45 s on one H100.", "LAK transmission in our DFT code (120 atoms): 75 s on one H100.", "PBEsol+SOC transmission in our DFT code (120 atoms): 177 s on one H100."]}